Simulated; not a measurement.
{"property": "migration barrier, by several methods", "host": "Al2O3", "host_structure": "corundum", "defect": "interstitial Mg", "charge": 2, "unpaired_electrons": 0, "definition": "The highest point of the lowest path that was found on which the guest can travel without end in at least one direction, counted from the defect's lowest form (a form is a relaxed local minimum), at a fixed charge and spin. As for diffusion in equilibrium, the path needn't pass through that form, though a guest that starts there has to get out of it first. The guest may take a host atom's site while that atom stays beside it (within 3.3 Å for the lowest form, unless the path has a lower one, and about 4.7 Å on the way, or 0.3 Å more in the larger cell). It leaves out the energy to form the defect, and any trapping at others. That path is r²SCAN's, for travel in all three dimensions. Only this charge was tried. It needn't be the stable one at a given Fermi level.", "in_every_method": "The structures are r²SCAN's, in fixed supercells on the host's r²SCAN lattice, and the other methods' values are at those. A method shares the doubts of those that it builds on. There is no zero-point, thermal or spin–orbit term, and the two functionals have no added dispersion term. The values are for supercells with no spin polarisation, and a state with opposite moments on two parts of the defect can be lower. A charged cell has a uniform background, and no correction, which would nearly cancel in a barrier.", "check_against_measurements": "The only measured barriers of interstitials in oxides were of H, Li and He in TiO₂, SnO₂ and In₂O₃. The methods agreed far better with each other than with those. The search can miss a lower form or path, which no later method would mend, and a measured barrier can include trapping or be along a harder direction.", "methods": [{"method": "r²SCAN", "program": "dft", "how": "Plane-wave PAW DFT, on the host's r²SCAN lattice, with the supercell fixed and all atoms free. Forms were relaxed from many starts and joined by climbing-image elastic bands, in r²SCAN at 420 eV, in 80 sites with one mean-value k-point. The search then went on from its low forms and hops in 270 sites with the Γ point. In all it took 79 relaxations and 69 bands in r²SCAN. r²SCAN's barrier is from single points on the deciding structures, at 520 eV with one mean-value k-point. Those runs were made earlier, and aren't among the times below.", "known_error": "It missed 5 measured barriers in oxides by 0.42 eV on average (at worst 1.16 too low).", "barrier_eV": 2.67}, {"method": "HSE06", "program": "dft", "how": "r²SCAN's value, plus the change from r²SCAN to HSE06 in self-consistent single points, in 80 sites at 520 eV with one mean-value k-point.", "known_error": "It missed 5 measured barriers in oxides by 0.44 eV on average (at worst 1.17 too low).", "barrier_eV": 2.51}, {"method": "RPA+ on r²SCAN's orbitals", "program": "dft", "how": "r²SCAN's value, plus the change from r²SCAN to exact exchange with random-phase correlation and a local short-range correction, evaluated once on r²SCAN's orbitals. That is for the whole cell of 80 sites at 500 eV, without the cores' correlation, at the one k-point (½, ½, 0).", "known_error": "It missed 5 measured barriers in oxides by 0.47 eV on average (at worst 1.16 too low). Another k-point moved its change by up to 0.24 eV in a test with a small gap, and by 0.03 or less in four others.", "barrier_eV": 2.9, "each_run_with_its_scf": ["4.9 minutes on 32 vCPUs, with 14 GiB", "7.3 minutes on 32 vCPUs, with 14 GiB"]}, {"method": "RPA+ on HSE06's orbitals", "program": "dft", "how": "HSE06's value, plus the change from HSE06 to exact exchange with random-phase correlation and a local short-range correction, evaluated once on HSE06's orbitals. That is for the whole cell of 80 sites at 500 eV, without the cores' correlation, at the one k-point (½, ½, 0).", "known_error": "It missed 5 measured barriers in oxides by 0.47 eV on average (at worst 1.16 too low). Other k-points moved its change by up to 0.05 eV in five hops in Si and Ge.", "barrier_eV": 2.87, "each_run_with_its_scf": ["7.3 minutes on 32 vCPUs, with 19 GiB", "7.4 minutes on 32 vCPUs, with 20 GiB"]}, {"method": "CCSD(T) embedded in RPA+", "program": "dft", "how": "The value in RPA+ on HSE06's orbitals, plus the change when coupled cluster with singles, doubles and perturbative triples replaces it for a region around the defect, in the same cell and at the same k-point. It keeps about 8 to 11 virtual natural orbitals for each occupied one, with an MP2 correction for more. The rest of the crystal stays in RPA+.", "known_error": "It missed 5 measured barriers in oxides by 0.46 eV on average (at worst 1.13 too low). A larger region or more virtual orbitals moved it by up to 0.03 eV in five simple closed-shell hops.", "why_null": "It wasn't run, since a region of whole shells, with all the nearest neighbours of the atoms that change, would have over about 48 occupied orbitals, the limit that was set for these machines' memory.", "barrier_eV": null}], "structures": {"about": "r²SCAN's places in the smaller cell, in Å, of the atoms near the change, at the minimum and then at the saddle, where like atoms are paired by nearness. The saddle needn't lie beside the minimum, so the arrows needn't show a single hop, and an atom's periodic image may be nearer to the guest than the place that is shown.", "unit_cell_ang": [[4.759, 0.0, 0.0], [-2.379, 4.121, 0.0], [0.0, 0.0, 12.995]], "supercell_ang": [[4.759, 8.242, 0.0], [-4.759, 8.242, 0.0], [0.0, -5.495, 8.663]], "atoms": ["Mg 0.00 0.00 0.00 → 1.26 -1.50 -0.19", "Al 2.43 -1.41 0.26 → 2.44 -1.35 2.07", "Al -0.01 -2.81 -0.26 → -0.05 -2.85 -1.94", "O 0.74 -1.41 1.12 → 0.77 -1.35 1.48", "O 1.64 -2.61 -1.06 → 1.62 -2.78 -1.37", "O -0.74 -4.25 -1.08 → -0.77 -4.27 -1.12", "O 3.31 -2.77 1.08 → 3.25 -2.71 1.16", "O 3.08 0.12 1.06 → 3.10 0.09 1.15", "O -0.85 -1.34 -1.12 → -0.77 -1.38 -1.11", "O 1.59 -0.07 -1.12 → 1.62 -0.03 -1.26", "O 4.02 -1.26 3.25 → 3.92 -1.30 3.22", "O -1.63 -2.85 -3.23 → -1.51 -2.82 -3.15", "O 0.73 -3.99 1.07 → 0.78 -3.99 1.20", "O 3.82 -1.36 -1.07 → 3.87 -1.40 -1.21", "O 0.85 1.34 1.12 → 0.93 1.34 1.12", "O -0.74 1.41 -1.12 → -0.75 1.50 -1.10", "O -1.59 0.07 1.12 → -1.66 0.11 1.06", "O -1.44 -2.73 1.06 → -1.54 -2.72 1.21", "O 1.66 -2.84 3.23 → 1.72 -2.73 3.28", "O 0.92 -4.12 -3.25 → 0.74 -4.08 -3.28", "O 1.48 0.03 3.33 → 1.64 -0.04 3.35", "O 0.76 -1.26 -3.33 → 0.70 -1.37 -3.26", "Al 0.00 0.00 2.28 → -0.11 0.08 2.00", "Al 0.00 0.00 -2.28 → -0.03 0.10 -2.02", "Al 2.39 -1.38 4.11 → 2.39 -1.40 4.45", "Al 0.00 -2.76 -4.11 → 0.02 -2.71 -4.38", "Al 2.38 -1.37 -2.41 → 2.48 -1.39 -2.45", "Al 0.00 -2.75 2.41 → -0.08 -2.77 2.32", "Al 0.00 -5.49 0.24 → 0.02 -5.32 0.27", "Al 4.76 -2.75 -0.24 → 4.66 -2.66 -0.24", "Al 0.00 -5.49 -2.42 → -0.03 -5.60 -2.38", "Al -2.38 -4.13 -1.92 → -2.48 -4.19 -1.68", "Al 4.76 -2.75 2.42 → 4.80 -2.80 2.41", "Al 4.75 0.00 1.92 → 4.84 0.08 1.72", "Al 2.38 1.38 2.41 → 2.39 1.45 2.41", "Al -2.43 1.41 -0.26 → -2.39 1.38 -0.27", "Al 2.44 1.40 -0.26 → 2.40 1.28 -0.24", "Al 0.01 2.81 0.26 → 0.01 2.74 0.27", "Al -2.44 -1.40 0.26 → -2.31 -1.45 0.27", "Al 2.39 -4.13 1.91 → 2.39 -4.17 1.93", "Al 2.37 -4.12 -1.92 → 2.46 -4.21 -1.94", "Al -2.38 -1.38 -2.41 → -2.43 -1.32 -2.40", "O 1.45 -5.48 -1.08 → 1.44 -5.48 -1.11", "O 5.46 -1.48 1.08 → 5.46 -1.48 1.06", "O -3.09 -2.63 -1.07 → -3.08 -2.61 -1.05", "O -1.64 2.61 1.06 → -1.63 2.62 1.09", "O -3.08 -0.12 -1.06 → -3.07 -0.13 -1.09", "O 1.44 2.73 -1.06 → 1.42 2.67 -1.02", "O -1.66 -5.39 -3.25 → -1.68 -5.43 -3.16", "O 4.03 1.25 3.20 → 4.07 1.30 3.18"]}, "run_times": ["r²SCAN single point, in the DFT code, 2 runs (81 atoms): 6 to 7 s each on 16 vCPUs (AMD EPYC, Intel Xeon).", "HSE06 single point, in the DFT code, 2 runs (81 atoms): 21 to 29 s each on 16 vCPUs (AMD EPYC, Intel Xeon).", "RPA+ single point on r²SCAN's orbitals, in the DFT code, 2 runs (81 atoms): 294 to 442 s each on 32 vCPUs (AMD EPYC).", "RPA+ single point on HSE06's orbitals, in the DFT code, 2 runs (81 atoms): 439 to 445 s each on 32 vCPUs (AMD EPYC)."]}